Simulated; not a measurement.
{"formula": "LaAcO2(O2)", "space_group": "Cm", "property": "band gap under pressure", "method": {"name": "r²SCAN, from cells of slightly less and more volume with the shape and atoms relaxed, at 0 K", "program": "dft", "known_error": "In our tests of r²SCAN on nine mostly stiff crystals without moments, the gap's dE/d ln V was on average 1.0 eV from the measured one and its dE/dP 7 meV per GPa, though a soft crystal's error per GPa can be many times that."}, "notes": ["The slopes leave out spin–orbit coupling, which can change them.", "The remaining notes are on the crystal's structure and ground state.", "The gap in r²SCAN is typically 20 to 30% too narrow, by our tests."], "structure": {"cell": {"a": 6.935, "b": 4.206, "c": 6.79, "beta": 97.61}, "sites": [["La", "2a", 0, 0, 0], ["Ac", "2a", 0.4005, 0, 0.4638], ["O", "2a", 0.0447, 0, 0.3603], ["O", "2a", 0.3527, 0, 0.0852], ["O", "2a", 0.6299, 0, 0.81], ["O", "2a", 0.7724, 0, 0.6644]], "relaxed_in": "r²SCAN", "starting_structure": "a calculated one from the Alexandria database"}, "values": {"gap_slope_with_pressure_meV_per_GPa": 21.0, "gap_slope_with_log_volume_eV": -2.51, "least_direct_gap_slope_with_log_volume_eV": -2.62, "hydrostatic_bulk_modulus_GPa": 119}, "ground_state": {"method": "r²SCAN", "program": "dft", "energy_above_hull_meV_per_atom": 8, "band_gap_eV": 3.85, "band_gap_with_spin_orbit_eV": 3.82, "magnetic_order": "none"}, "notes_on_the_results": {"notes": ["With 2% less and more volume (steps of 0.02 in ln V), and the shape and atoms relaxed, the pressure changes by +2.49 and −2.28 GPa, which is a bulk modulus of 119 GPa. Each 1% of volume changes a by 0.31%, b by 0.26% and c by 0.45%, and the angles too.", "The r²SCAN gap changes by +47 meV when squeezed and by −53 meV when stretched, so dE/d ln V is −2.51 eV and dE/dP is 21.0 meV per GPa.", "The least direct gap changes by +51 meV when squeezed and by −54 meV when stretched, so its dE/d ln V is −2.62 eV and its dE/dP is 22.0 meV per GPa."]}, "run_times": {"this_property": ["r²SCAN relaxation in a fixed cell, 7 runs (6 atoms, 405 k-points): from 13 s (3 steps) to 27 s (7 steps) on 16 vCPUs (AMD EPYC), summing to 2.5 min.", "r²SCAN single point with band energies, 3 runs (6 atoms, bands at 91 k-points): from 8 s (108 k-points) to 9 s (96 k-points) on 4 vCPUs (AMD EPYC), summing to 25 s.", "Together these used 41 vCPU-minutes."]}}